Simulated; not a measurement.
{"material": "amorphous Al₀.₉Hf₀.₁O₁.₁₃N₀.₂₈ on Si", "family": "amorphous insulators on silicon, germanium and other cubic channels", "design": {"channel": "Si", "host": "Al", "guest": "Hf", "share": 0.1, "nitrogen": 0.2}, "what": "one cell of amorphous Al₀.₉Hf₀.₁O₁.₁₃N₀.₂₈", "formula": "Al46Hf5N14O58", "method": "Quenched from the melt with the learned potential PET-MAD, which also gave the vibrations, and relaxed with its cell in r²SCAN (our DFT code). The gap with vibrations is from one snapshot, so its difference from the gap at rest is noisy. A gap is at Γ. It passes over one filled level for every 20 anions, and up to as many empty ones that are spread over fewer than ten atoms. Our DFT code is version 0.2.0, and VASP is version 6.6.1, in our patched build r10. PET-MAD gives forces in two ways, as the gradient of its energy and by a quicker direct prediction, which needn't agree with it. This cell was quenched with the gradient, and the glasses in the method's own check against measurements with the direct forces. The optical permittivity is from r²SCAN in VASP.", "check_against_measurements": {"summary": "This method failed its check, against internal photoemission from one group on 12 channels and photoemission from seven groups on silicon. Between channels, a change in the insulator's conduction edge over the channel's valence edge was 0.68 eV off (root mean square), where 0.5 was allowed and predicting no change gives 0.70. A change of insulator was 0.69 eV off for electrons, against 0.64, and 0.87 for holes, against 0.92. Without silica, both were about twice as far off as predicting no change. Against internal photoemission, the conduction edges of insulators other than silica lay 0.5 eV too low on silicon, on average, and 0.5 eV too high on germanium. Barriers for holes were 0.7 eV too high on average, and Al₂O₃'s and HfO₂'s on silicon 0.9 to 2.3 eV too high. Nine of the alloy channels weren't compared, SiGe among them. The channel's gap, which the barrier for electrons subtracts, is unchecked, as are the density, the permittivity and the bonds.", "properties": {}}, "caveats": ["By our own rule, a cell is partly crystallised if its cations' strongest Bragg peak is over half a perfect crystal's. Glassy ones have 0.15 to 0.4 of it, and some lie between.", "The hybrid's gaps of these glasses can miss those of real films by about 2 eV either way. Silica's is 9.9 eV against a measured 8.9 (Afanas'ev and Stesmans, 2000)."], "quench_ps": 13.8, "partly_crystallised": false, "density_g_cm3": 3.76, "optical_permittivity_zz": 3.161, "gap_ev": {"r2scan": 3.711, "hse06": 4.583, "dielectric_dependent_pbe0": 5.908, "dielectric_dependent_pbe0_with_vibrations": 5.778}, "cations": {"Al": {"anions_around": 4.326, "median_bond_angstrom": 1.824}, "Hf": {"anions_around": 5.6, "median_bond_angstrom": 2.104}}, "largest_force_left_ev_angstrom": 0.024, "structure_from_learned_potential": {"lattice_angstrom": [[11.316, 0.0, 0.0], [0.0, 11.316, 0.0], [0.0, 0.0, 11.316]], "sites_fractional": [["O", 0.9829, 0.044, 0.5343], ["Hf", 0.2926, 0.3149, 0.6885], ["O", 0.5273, 0.8303, 0.8584], ["Al", 0.1438, 0.4781, 0.4894], ["Al", 0.5398, 0.4909, 0.7856], ["Al", 0.2406, 0.9196, 0.4029], ["Al", 0.7499, 0.3284, 0.6398], ["O", 0.6526, 0.0315, 0.675], ["N", 0.6003, 0.0807, 0.0981], ["O", 0.0609, 0.618, 0.5264], ["Al", 0.8789, 0.2587, 0.0663], ["Al", 0.3581, 0.8265, 0.1807], ["Al", 0.6875, 0.8501, 0.384], ["Al", 0.1624, 0.2538, 0.991], ["O", 0.4575, 0.0812, 0.8833], ["O", 0.9227, 0.0757, 0.771], ["Al", 0.9297, 0.7702, 0.8303], ["O", 0.3263, 0.8223, 0.4897], ["Al", 0.7757, 0.5652, 0.7264], ["O", 0.0049, 0.2561, 0.9708], ["O", 0.6293, 0.2816, 0.2702], ["Al", 0.0432, 0.259, 0.2756], ["Al", 0.6006, 0.9115, 0.1231], ["Hf", 0.124, 0.6884, 0.0356], ["Al", 0.1012, 0.4679, 0.1959], ["Al", 0.3789, 0.1627, 0.4295], ["Al", 0.4027, 0.5442, 0.3744], ["Al", 0.6054, 0.6631, 0.1942], ["O", 0.6574, 0.2394, 0.5346], ["O", 0.9346, 0.0154, 0.0075], ["O", 0.2955, 0.9077, 0.8654], ["O", 0.1957, 0.3486, 0.1223], ["Al", 0.7463, 0.052, 0.0191], ["O", 0.8258, 0.1431, 0.1671], ["O", 0.6471, 0.6108, 0.819], ["N", 0.8001, 0.4765, 0.3273], ["O", 0.2858, 0.1355, 0.7307], ["Al", 0.3405, 0.5921, 0.1383], ["O", 0.405, 0.5101, 0.0151], ["O", 0.7931, 0.1865, 0.9453], ["N", 0.7596, 0.6135, 0.5637], ["O", 0.5857, 0.3931, 0.9044], ["Al", 0.2006, 0.7127, 0.5125], ["Al", 0.8424, 0.7853, 0.0905], ["Al", 0.9074, 0.376, 0.4121], ["Al", 0.7608, 0.0895, 0.7781], ["O", 0.7836, 0.3842, 0.0274], ["Al", 0.9103, 0.0048, 0.1588], ["O", 0.7491, 0.0348, 0.4129], ["O", 0.1547, 0.9403, 0.6818], ["O", 0.9869, 0.797, 0.1604], ["O", 0.4464, 0.9124, 0.081], ["O", 0.5943, 0.7473, 0.0606], ["O", 0.9609, 0.9806, 0.303], ["Al", 0.296, 0.4757, 0.9], ["O", 0.5219, 0.101, 0.4078], ["Al", 0.2446, 0.0804, 0.1934], ["Al", 0.2909, 0.0138, 0.6365], ["Al", 0.1855, 0.8216, 0.7864], ["O", 0.2558, 0.3242, 0.8849], ["O", 0.7737, 0.6615, 0.1571], ["O", 0.4561, 0.2886, 0.0869], ["N", 0.7687, 0.9205, 0.1251], ["O", 0.2357, 0.7128, 0.6785], ["O", 0.6912, 0.9928, 0.8808], ["Al", 0.6486, 0.7411, 0.9103], ["O", 0.4317, 0.9474, 0.6669], ["O", 0.2758, 0.0524, 0.4845], ["O", 0.9046, 0.6422, 0.7473], ["N", 0.545, 0.4765, 0.4271], ["O", 0.9255, 0.2216, 0.3717], ["O", 0.8665, 0.3745, 0.5557], ["Al", 0.5294, 0.42, 0.0483], ["O", 0.5909, 0.9107, 0.2764], ["N", 0.3778, 0.4835, 0.7558], ["O", 0.1751, 0.5562, 0.9387], ["Al", 0.468, 0.1362, 0.0321], ["Al", 0.3381, 0.3201, 0.1888], ["O", 0.6446, 0.6927, 0.3462], ["O", 0.7118, 0.2328, 0.7562], ["Al", 0.3502, 0.6029, 0.6432], ["O", 0.4362, 0.677, 0.2423], ["O", 0.9579, 0.3475, 0.1734], ["N", 0.8571, 0.7721, 0.4045], ["O", 0.1143, 0.8189, 0.4201], ["Hf", 0.6501, 0.1137, 0.2676], ["Al", 0.4696, 0.8263, 0.5668], ["Al", 0.3984, 0.8305, 0.9556], ["O", 0.9262, 0.8511, 0.6889], ["Al", 0.5986, 0.5779, 0.548], ["Al", 0.2938, 0.0687, 0.8797], ["Al", 0.6417, 0.4264, 0.3076], ["Al", 0.9877, 0.8269, 0.3197], ["N", 0.2848, 0.5704, 0.4841], ["O", 0.1952, 0.5926, 0.1957], ["N", 0.2683, 0.9352, 0.2511], ["Al", 0.0026, 0.9861, 0.6673], ["Al", 0.9937, 0.1114, 0.9066], ["O", 0.1021, 0.1417, 0.1959], ["N", 0.072, 0.7875, 0.8931], ["Al", 0.903, 0.0747, 0.4149], ["N", 0.0733, 0.408, 0.3558], ["N", 0.3924, 0.2775, 0.5421], ["O", 0.3084, 0.1202, 0.0511], ["Hf", 0.8411, 0.4985, 0.1471], ["O", 0.8079, 0.7623, 0.9324], ["Al", 0.5469, 0.9797, 0.7897], ["Al", 0.5368, 0.34, 0.5278], ["O", 0.5998, 0.8899, 0.5071], ["O", 0.6078, 0.5017, 0.1642], ["O", 0.3733, 0.4585, 0.2458], ["Al", 0.628, 0.062, 0.5229], ["O", 0.16, 0.3844, 0.6119], ["O", 0.9977, 0.5598, 0.1084], ["Al", 0.7341, 0.3281, 0.8824], ["Al", 0.7783, 0.6257, 0.3942], ["Hf", 0.918, 0.7108, 0.574], ["O", 0.7952, 0.4233, 0.774], ["N", 0.3049, 0.7355, 0.0522], ["O", 0.6026, 0.4374, 0.6476], ["O", 0.3241, 0.1954, 0.2828], ["O", 0.1469, 0.1099, 0.9094], ["N", 0.4905, 0.6736, 0.6103]]}, "structure_after_r2scan": {"lattice_angstrom": [[11.147, 0.118, 0.089], [0.118, 11.452, -0.064], [0.089, -0.064, 11.271]], "sites_fractional": [["O", 0.9807, 0.0364, 0.5324], ["Hf", 0.2897, 0.3156, 0.6885], ["O", 0.5337, 0.8306, 0.8571], ["Al", 0.1429, 0.4787, 0.4897], ["Al", 0.542, 0.4886, 0.7819], ["Al", 0.2374, 0.9209, 0.4055], ["Al", 0.7467, 0.3268, 0.6384], ["O", 0.6543, 0.0305, 0.6694], ["N", 0.5983, 0.0771, 0.1078], ["O", 0.0579, 0.6195, 0.5243], ["Al", 0.8735, 0.2631, 0.0666], ["Al", 0.3569, 0.8255, 0.1827], ["Al", 0.6864, 0.8319, 0.3874], ["Al", 0.159, 0.2544, 0.9916], ["O", 0.4627, 0.0813, 0.8832], ["O", 0.9231, 0.0799, 0.7691], ["Al", 0.9305, 0.7687, 0.8341], ["O", 0.3252, 0.8225, 0.4883], ["Al", 0.7813, 0.5586, 0.7235], ["O", 0.9999, 0.2582, 0.9676], ["O", 0.6341, 0.2946, 0.2589], ["Al", 0.0483, 0.2632, 0.2659], ["Al", 0.6025, 0.9102, 0.1247], ["Hf", 0.1232, 0.6903, 0.0368], ["Al", 0.0974, 0.4731, 0.1971], ["Al", 0.3773, 0.1619, 0.4273], ["Al", 0.3993, 0.5431, 0.3724], ["Al", 0.5998, 0.6819, 0.2083], ["O", 0.656, 0.2356, 0.5302], ["O", 0.9292, 0.0209, 0.0029], ["O", 0.2982, 0.9088, 0.8693], ["O", 0.1902, 0.3476, 0.1253], ["Al", 0.7489, 0.0499, 0.0165], ["O", 0.8299, 0.1477, 0.1704], ["O", 0.6485, 0.6066, 0.8155], ["N", 0.8033, 0.4746, 0.3275], ["O", 0.2868, 0.1377, 0.7334], ["Al", 0.3398, 0.5923, 0.1392], ["O", 0.403, 0.5083, 0.0162], ["O", 0.7819, 0.1907, 0.9525], ["N", 0.767, 0.61, 0.5644], ["O", 0.5841, 0.3945, 0.9029], ["Al", 0.2001, 0.7134, 0.5132], ["Al", 0.8396, 0.7846, 0.0984], ["Al", 0.9108, 0.3736, 0.4108], ["Al", 0.7593, 0.0897, 0.7728], ["O", 0.7796, 0.3897, 0.0256], ["Al", 0.9151, 0.0087, 0.1565], ["O", 0.7514, 0.0419, 0.4062], ["O", 0.1558, 0.9434, 0.6847], ["O", 0.9882, 0.7946, 0.1618], ["O", 0.4475, 0.9091, 0.0831], ["O", 0.5934, 0.7374, 0.0565], ["O", 0.9655, 0.9806, 0.2996], ["Al", 0.2956, 0.4744, 0.9006], ["O", 0.5232, 0.0999, 0.3965], ["Al", 0.2451, 0.0802, 0.1913], ["Al", 0.2912, 0.0176, 0.6381], ["Al", 0.1882, 0.8254, 0.7883], ["O", 0.2541, 0.3254, 0.8868], ["O", 0.7722, 0.6698, 0.1795], ["O", 0.4592, 0.2909, 0.0855], ["N", 0.7706, 0.9252, 0.1281], ["O", 0.2342, 0.7155, 0.6785], ["O", 0.6949, 0.9947, 0.8776], ["Al", 0.6492, 0.7325, 0.9102], ["O", 0.4317, 0.9467, 0.6679], ["O", 0.2761, 0.0527, 0.4856], ["O", 0.9048, 0.6439, 0.7482], ["N", 0.5393, 0.4726, 0.4293], ["O", 0.9358, 0.221, 0.3697], ["O", 0.8657, 0.3681, 0.5536], ["Al", 0.5328, 0.4234, 0.0508], ["O", 0.5922, 0.8409, 0.262], ["N", 0.377, 0.4831, 0.7535], ["O", 0.1725, 0.5565, 0.94], ["Al", 0.4722, 0.14, 0.0317], ["Al", 0.3367, 0.32, 0.1883], ["O", 0.6402, 0.6708, 0.3765], ["O", 0.7116, 0.232, 0.7547], ["Al", 0.3513, 0.6031, 0.6428], ["O", 0.4292, 0.6725, 0.2499], ["O", 0.9529, 0.3516, 0.1723], ["N", 0.8535, 0.7733, 0.4046], ["O", 0.1118, 0.8193, 0.423], ["Hf", 0.6611, 0.1325, 0.2658], ["Al", 0.4677, 0.8263, 0.5659], ["Al", 0.4025, 0.8285, 0.9572], ["O", 0.9249, 0.8529, 0.6954], ["Al", 0.6021, 0.5904, 0.5291], ["Al", 0.2976, 0.0687, 0.8822], ["Al", 0.6406, 0.4355, 0.307], ["Al", 0.9871, 0.829, 0.3207], ["N", 0.2833, 0.5702, 0.4864], ["O", 0.192, 0.5943, 0.1966], ["N", 0.2656, 0.9375, 0.2525], ["Al", 0.0014, 0.9843, 0.6675], ["Al", 0.9938, 0.1147, 0.9042], ["O", 0.0995, 0.1414, 0.1836], ["N", 0.0733, 0.7905, 0.8958], ["Al", 0.9072, 0.0774, 0.4117], ["N", 0.0741, 0.4097, 0.354], ["N", 0.392, 0.2741, 0.5421], ["O", 0.3126, 0.1219, 0.0514], ["Hf", 0.8342, 0.5029, 0.1464], ["O", 0.8089, 0.7567, 0.9401], ["Al", 0.5502, 0.977, 0.7876], ["Al", 0.5354, 0.3415, 0.5285], ["O", 0.5955, 0.894, 0.4991], ["O", 0.6097, 0.511, 0.1657], ["O", 0.3705, 0.4565, 0.2452], ["Al", 0.6291, 0.0653, 0.5169], ["O", 0.156, 0.3848, 0.6117], ["O", 0.9926, 0.5628, 0.1097], ["Al", 0.7338, 0.328, 0.8811], ["Al", 0.791, 0.6212, 0.3941], ["Hf", 0.9157, 0.7146, 0.5772], ["O", 0.8002, 0.4193, 0.7739], ["N", 0.3064, 0.7346, 0.0536], ["O", 0.607, 0.4309, 0.6461], ["O", 0.319, 0.1969, 0.2823], ["O", 0.1481, 0.1108, 0.9131], ["N", 0.4912, 0.6756, 0.609]]}, "run_times": ["r²SCAN and HSE06 on the channel's crystal in our DFT code (8 atoms): 26 s on 16 vCPUs (Intel Xeon).", "melt and quench of the insulator on the channel with PET-MAD, 10 runs (240 atoms): 1,121 to 1,527 s each on 16 vCPUs (AMD EPYC).", "r²SCAN relaxation of the stack in our DFT code, 10 runs (240 atoms): 83 to 247 s each on 16 vCPUs (AMD EPYC, Intel Xeon).", "melt, quench and vibrations of the glass with PET-MAD, on its energy's gradient, 6 runs (123 atoms): 5,003 to 5,101 s each on 4 vCPUs (AMD EPYC).", "r²SCAN relaxation of the glass in our DFT code, 6 runs (123 atoms): 143 to 293 s each on 16 vCPUs (AMD EPYC).", "levels of the glass in our DFT code, once with HSE06 and twice with dielectric-dependent PBE0, 6 runs (123 atoms): 198 to 424 s each on 16 vCPUs (AMD EPYC, Intel Xeon)."]}